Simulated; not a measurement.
{"formula": "Zr0.75Ti0.25O2", "space_group": "P2_1/c", "property": "random alloy", "of": {"alloy": "Zr1-xTixO2", "x": 0.25}, "method": {"name": "r²SCAN on a special quasirandom cell of 120 atoms, at 0 K and without the entropy of mixing; the gap is HSE06's without spin–orbit coupling, self-consistent on one k-point, plus what a dense mesh adds in the end members, and with degenerate band edges averaged", "program": "The DFT code, and icet 4.0 for the arrangement"}, "notes": ["The distances are means over each shared site's 7 nearest atoms.", "The formation energy is relative to ω-Zr (lower in r²SCAN than its usual form), ω-Ti (lower in r²SCAN than its usual form) and O₂ molecules.", "The TiO₂ on the hull lies 14 meV per atom below its usual form, which is in space group P4_2/mnm (COD 9001681).", "Coordinates of k are in the reciprocal axes of the conventional cell."], "caution": "Some of these results are doubtful; see the notes after them.", "structure": {"cell": {"a": 5.075, "b": 5.127, "c": 5.307, "beta": 99.25}, "sites": [[{"Zr": 0.75, "Ti": 0.25}, "4e", 0.2254, 0.0449, 0.2878], ["O", "4e", 0.0496, 0.7439, 0.534], ["O", "4e", 0.4373, 0.1809, 0.6438]], "relaxed_in": "r²SCAN", "starting_structure": "one between the relaxed ZrO2 and TiO2, both begun in the structure of ZrO2, which is a measured one from the Crystallography Open Database"}, "values": {"band_gap_eV": 4.44, "band_gap_with_spin_orbit_eV": 4.44, "gap_type": null, "bowing_at_this_x_eV": null, "end_members_gaps_in_this_structure_eV": {"ZrO2": 5.21, "TiO2": 3.84}, "mixing_energy_meV_per_atom": 22.3, "interaction_parameter_eV_per_shared_site": 0.357, "formation_energy_eV_per_atom": -3.606, "density_g_per_cm3": 5.48, "volume_Å3_per_atom": 11.36, "volume_above_vegards_law_percent": 1.0, "mean_nearest_neighbour_distances_Å": {"Zr–O": 2.15, "Ti–O": 2.09}}, "ground_state": {"method": "r²SCAN", "program": "dft", "energy_above_hull_meV_per_atom": 32}, "notes_on_the_results": {"notes": ["The conduction bottom has only 13% of its weight near k = (0.28, 0, 0.31), unlike an end member's, so the gap counts as neither direct nor indirect. It may be narrower in a larger cell.", "The bowing has no value, since a band edge is unlike the end members'. Taken as they stand, the gaps would give 3.19 eV.", "That figure is of the gap from Γ to near k = (0.28, 0, 0.31), which is 5.38 eV in ZrO2 and 3.99 in TiO2.", "Among measured and predicted phases the hull is of ZrO2 (P2_1/c) and TiO2 (I4_1/amd), and lies 10 meV per atom below the end members in this structure, from which the mixing energy is taken.", "The structure is the supercell's average, in ZrO2's symmetry, and the atoms lie up to 0.18 Å from its sites. A learned potential took the relaxation's first steps, and DFT finished it.", "Another structure of this formula, one from the Materials Project in space group I-42m, lies 11 meV per atom below the crystal. That structure has a formation energy of −3.616 eV per atom and 11.1 Å³ per atom, and is listed with 12 atoms in its primitive cell. On its own mesh of k-points, that structure's gap is 3.9 eV in r²SCAN."], "on_the_method": {"known_error": "In our tests on 35 oxides of early transition metals to which it gave over 4 eV, HSE06's gap was always wider than the measured one, mostly an edge of absorption, by 1.0 eV on average."}}, "run_times": {"this_property": ["r²SCAN single point, 5 runs (12 atoms): from 8 s (80 k-points) to 20 s (280 k-points) on 4 vCPUs, summing to 63 s.", "r²SCAN relaxation (12 atoms, 72 k-points, 5 steps): 11 s on 4 vCPUs (Intel Xeon).", "r²SCAN single point with band energies (12 atoms, 72 k-points, bands at 148 k-points): 6 s on 16 vCPUs (Intel Xeon).", "r²SCAN single point with band energies, 2 runs (12 atoms, 72 k-points): 5 s (bands at 31 k-points) and 10 s (bands at 10 k-points) on 4 vCPUs (Intel Xeon).", "The learned potential PET-MAD, first guess at the structure, which DFT may not use (12 atoms): 11 s on 4 vCPUs (AMD EPYC).", "r²SCAN relaxation, 2 runs (12 atoms): 14 s (48 k-points, 6 steps) and 19 s (90 k-points, 7 steps) on 4 vCPUs (AMD EPYC).", "r²SCAN relaxation (120 atoms, 2×2×2 k-mesh, 7 steps): 91 s on 16 vCPUs (AMD EPYC).", "r²SCAN single point, 2 runs (12 atoms): 7 s (80 k-points) and 15 s (320 k-points) on 4 vCPUs (AMD EPYC).", "r²SCAN single point with band energies, 2 runs: 6 s (12 atoms, 90 k-points, bands at 181 k-points) and 22 s (120 atoms, 1 k-point, bands at 4 k-points) on 16 vCPUs (AMD EPYC).", "r²SCAN single point with band energies, 3 runs (12 atoms): from 5 s (10 k-points, bands at 4 k-points) to 9 s (90 k-points, bands at 48 k-points) on 4 vCPUs (AMD EPYC), summing to 19 s.", "The learned potential PET-MAD, relaxations of the shaken end members, with the choice of their supercell (120 atoms): 88 s on 4 vCPUs (AMD EPYC).", "HSE06 single point with band energies, 4 runs (12 atoms, bands at 4 k-points): from 10 s (40 k-points) to 17 s (90 k-points) on 16 vCPUs (AMD EPYC), summing to 52 s.", "icet and the learned potential PET-MAD, search for a special quasirandom structure, and its relaxation to start DFT from (120 atoms): 2.4 min on 4 vCPUs (AMD EPYC).", "r²SCAN+SOC single point with band energies, 2 runs (12 atoms, 10 k-points, bands at 4 k-points): 9 to 11 s each on 4 vCPUs (AMD EPYC).", "HSE06 single point with unfolded bands (120 atoms, 1 k-point, bands at 4 k-points): 30 min on 16 vCPUs (AMD EPYC).", "Together these used 9.2 vCPU-hours.", "Its runs, timed or not, include those on its pure end members."]}}